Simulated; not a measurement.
{"formula": "La2ZrFe9", "space_group": "R-3m", "property": "orbital make-up of the electronic states", "method": {"name": "r²SCAN, with Löwdin's projections of the states", "program": "our DFT code", "known_error": "In our tests on 61 crystals, our DFT code and VASP agreed within 0.05 eV on a centre and 1 point on a share nine times in ten, but another choice of orbitals often changes a share by 10 to 60% of itself, and typically moves a centre by 0.1 eV, or by 0.3 for an early metal's d and 0.7 for a metal's p."}, "notes": ["Our DFT code projects the states on free atoms' orbitals, made orthogonal by Löwdin's method, and our own script averages over energy, so counts and shares are approximate.", "A shell's centre is the mean energy of the middle 80% of its filled states, over all its element's atoms, and its marks are the means around their 10% and 90% points. Its count includes its share of the bonds, so a formally empty shell has one too.", "Energies are from the Fermi level, and states are counted down to −12 eV, or −17 for La 5d and Zr 4d. A shell may have gaps between its marks, so its centre is a mean and needn't be a level. Weight in a distant band can pull a mark far out, and the centre too.", "Densities of states are of both spins, and are converged to about 5%, except beside narrow peaks and in dips. Those at the Fermi level are averaged over about 0.1 eV, so beside a steep edge they take in its tail.", "The rest of the states lies in shells that aren't named, such as most elements' outer s, or in no orbital, as between the atoms. Most metals' empty p shells aren't projected on, so their neighbours' counts and shares take in part of that weight.", "The d shell of La is wide enough to take in part of the neighbours' states, so its weight in the filled states and at the Fermi level can be too high.", "The f shell of La is empty in the free atom, so its count is mixed in from other states, and its weight in the filled states and at the Fermi level depends much on the projection.", "The remaining notes are on the crystal's structure and ground state.", "r²SCAN puts the magnetic metals Cr, Fe and Co too low in energy beside many of their compounds, so one that has been made can seem unstable, most of all where that element is among its competing phases.", "r²SCAN can give a metal moments that are too large, or that the real one lacks, and can choose the wrong order."], "values": {"filled_shells": {"La 5d": {"electrons_per_atom": 2.9, "centre_eV": -2.29, "lower_mark_eV": -4.6, "upper_mark_eV": -0.5}, "La 4f": {"electrons_per_atom": 0.2, "centre_eV": -1.59, "lower_mark_eV": -3.5, "upper_mark_eV": -0.3}, "Zr 4d": {"electrons_per_atom": 3.0, "centre_eV": -2.32, "lower_mark_eV": -4.6, "upper_mark_eV": -0.5}, "Fe 3d": {"electrons_per_atom": 6.7, "centre_eV": -2.56, "lower_mark_eV": -4.3, "upper_mark_eV": -0.9}}, "states_at_the_fermi_level_per_eV_per_atom": 0.79, "mean_states_per_eV_per_atom_in_ranges_from_the_fermi_level": {"−1.5 to 0 eV": 1.12, "−0.3 to 0 eV": 0.8, "0 to 0.3 eV": 0.81, "0 to 1.5 eV": 1.0}, "shares_at_the_fermi_level_percent": {"Fe 3d": 58, "La 5d": 12, "Zr 4d": 8, "La 4f": 2, "the rest": 19}, "states_at_the_fermi_level_per_eV_per_atom_of_its_element": {"La 5d": 0.58, "La 4f": 0.1, "Zr 4d": 0.78, "Fe 3d": 0.61}}, "structure": {"cell": {"a": 5.086, "c": 25.506}, "sites": [["La", "6c", 0, 0, 0.1401], ["Zr", "3a", 0, 0, 0], ["Fe", "3b", 0, 0, 0.5], ["Fe", "6c", 0, 0, 0.3328], ["Fe", "18h", 0.1645, 0.8355, 0.4107]], "relaxed_in": "r²SCAN", "starting_structure": "a guess, made by putting other elements into a known structure and scaling its cell"}, "ground_state": {"method": "r²SCAN", "program": "our DFT code", "energy_above_hull_meV_per_atom": 178, "magnetic_order": "ferrimagnetic"}, "notes_on_the_results": {"notes": ["Within 1.5 eV of the Fermi level the density of states, per eV and atom and averaged over about 0.1 eV, is highest (1.86) at −1.25 eV. Within 1.5 eV of the Fermi level it is lowest (0.66) at −0.50 eV."]}, "run_times": {"this_property": ["Our DFT code, r²SCAN single point with density of states (12 atoms, 8×8×8 k-mesh, 15×15×15 k-mesh for the density of states, spin-polarised): 95 s on 16 vCPUs (AMD EPYC)."]}}